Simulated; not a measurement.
{"formula": "CsAg2MnBr8", "space_group": "P-1", "property": "relaxed structure and formation energy", "method": {"name": "r²SCAN+U+rVV10 (U = 1.7 eV on Mn)", "program": "dft", "known_error": "On oxides and halides with a U in our tests, it missed measured formation enthalpies by 0.03 eV per atom and volumes by 2% on average. Its competing phases and elements may have used any of our builds. Put on one zero, their energies agreed within 0.13 meV per atom in nine of ten, but about one magnetic run in fifty ended in another state."}, "notes": ["A learned potential took the relaxation's first steps, and DFT finished it. No distortion of lower symmetry was looked for, except any that an order of spins or orbitals brings, so the crystal may be unstable against one.", "The hull is built from a list of measured and predicted phases of these elements, in the same method. Most of those were relaxed by a learned potential and then loosely by DFT, which in a few left the potential's cell as it was.", "The energies of the metals with a U, and of O₂, F₂ and Cl₂, each have a shift that is fitted to measured formation enthalpies.", "The states at the Fermi level are averaged over about 0.1 eV.", "A label such as Br1 counts that element's sites, in the structure's order.", "The formation energy is relative to bcc Cs, fcc Ag, Mn's fitted energy and solid Br₂.", "Our list of phases has no other structure of this formula, so none was compared.", "r²SCAN+U+rVV10 can choose the wrong magnetic order, or give one to a crystal that really has none."], "caution": "Some of these results are doubtful; see the notes after them.", "structure": {"cell": {"a": 5.408, "b": 7.529, "c": 9.605, "alpha": 85.75, "beta": 75.85, "gamma": 69.27}, "sites": [["Cs", "1a", 0, 0, 0], ["Ag", "2i", 0.1974, 0.3615, 0.3244], ["Mn", "1b", 0, 0, 0.5], ["Br", "2i", 0.295, 0.6922, 0.6479], ["Br", "2i", 0.0431, 0.2756, 0.6418], ["Br", "2i", 0.381, 1.0048, 0.2676], ["Br", "2i", 0.2618, 0.4739, 0.0024]], "relaxed_in": "r²SCAN+U+rVV10 (U = 1.7 eV on Mn)", "before_relaxation": {"source": "a calculated one from the Alexandria database", "space_group": "P-1", "cell": {"a": 6.513, "b": 6.731, "c": 10.094, "alpha": 83.76, "beta": 87.76, "gamma": 70.29}, "sites": [["Cs", "1a", 0, 0, 0], ["Ag", "2i", 0.3434, 0.363, 0.2923], ["Mn", "1b", 0, 0, 0.5], ["Br", "2i", 0.21, 0.7436, 0.6833], ["Br", "2i", 0.2249, 0.2228, 0.5237], ["Br", "2i", 0.2553, 0.8066, 0.3336], ["Br", "2i", 0.2697, 0.4237, 0.0415]]}}, "values": {"formation_energy_eV_per_atom": -0.76, "energy_above_hull_meV_per_atom": 92, "band_gap_eV": 0.0, "states_at_fermi_level_per_eV_per_atom": 0.27, "unenhanced_sommerfeld_coefficient_mJ_per_K2_per_mol_of_atoms": 0.64, "density_g_per_cm3": 4.88, "volume_Å3_per_atom": 29.55, "magnetic_order": "antiferromagnetic", "kind_of_order_is_decided_in_this_method": true, "net_moment_μB_per_formula_unit": 0.0, "dimensions_of_bonding": 3, "is_polar": false, "nearest_neighbours_Å": {"Ag–Br": 2.56, "Mn–Br": 2.65, "Br–Br": 2.73, "Cs–Br": 3.68}, "neighbours": {"Cs": "14 Br at 3.68 to 4.31 Å", "Ag": "6 Br at 2.56 to 3.11 Å [AgBr₆ octahedron, uneven bonds, angles 77 to 103°]", "Mn": "6 Br (2 at 2.65, 2 at 2.67 and 2 at 2.82 Å) [MnBr₆ octahedron, angles 79 to 101°]", "Br1": "2 Ag at 2.71 and 2.78 Å, 1 Mn at 2.82 Å and 1 Cs at 3.91 Å", "Br2": "2 Ag at 2.58 and 3.04 Å, 1 Mn at 2.67 Å and 1 Cs at 3.88 Å", "Br3": "1 Ag at 2.56 Å, 1 Mn at 2.65 Å (Ag–Br–Mn 83°) and 2 Cs at 3.68 Å", "Br4": "2 Br at 2.73 Å (164° apart), 1 Ag at 3.11 Å and 3 Cs (1 at 3.70, 1 at 4.28 and 1 at 4.31 Å)"}, "shortest_distances_of_other_pairs_Å": {"Ag–Mn": 3.45, "Ag–Ag": 3.83}, "lowest_mixture_of_other_formulas": [{"formula": "CsAgBr3", "space_group": "Pm-3m", "share_of_atoms": 0.417, "formation_energy_eV_per_atom": -1.103, "structure_is_from": "the Materials Project"}, {"formula": "MnBr2", "space_group": "P-3m1", "share_of_atoms": 0.25, "formation_energy_eV_per_atom": -1.259, "structure_is_from": "the Materials Project"}, {"formula": "Ag3Br4", "space_group": "C2/m", "share_of_atoms": 0.194, "formation_energy_eV_per_atom": -0.397, "structure_is_by_analogy": true}, {"formula": "Br2", "share_of_atoms": 0.139}], "energy_above_that_mixture_meV_per_atom": 92}, "notes_on_the_results": {"notes": ["The crystal's relaxation moved far from the starting structure.", "Through its 6 Br, Ag shares a face with 1 Mn, an edge with 1 Ag, and corners with 2 Ag (Ag–Br–Ag 161°) and 2 Mn. Through its 6 Br, Mn shares faces with 2 Ag, and corners with 4 Ag. That count leaves out Cs.", "Occupations of the d shells' natural orbitals, out of 1 for each spin, with U = 1.7 eV on Mn: Mn, majority 1.00 × 3, 0.99, 0.98 and minority 0.11, 0.09, 0.03, 0.02 × 2.", "The electrons with a U may settle in several states, and this is the lowest that a search found in this cell.", "The crystal comes out as a metal with its U, which suits insulators: a U favours moments, and an order of charges or orbitals that would open a gap can be missed."]}, "run_times": {"relaxation_and_ground_state": ["The learned potential PET-OMat, first guess at the structure, which DFT may not use (12 atoms): 6 s on 4 vCPUs (Intel Xeon).", "r²SCAN+U+rVV10 single point, 38 runs (spin-polarised): from 5 s (12 atoms, 24 k-points) to 2.3 min (24 atoms, 192 k-points) on 16 vCPUs, summing to 19 min.", "r²SCAN+U+rVV10 search for the lowest filling of the orbitals (12 atoms, 8 k-points, spin-polarised, light settings): 3.5 min on 4 vCPUs (Intel Xeon).", "r²SCAN+U+rVV10 search for the lowest filling of the orbitals (24 atoms, 6 k-points, spin-polarised, light settings): 14 s on 16 vCPUs (AMD EPYC).", "r²SCAN+U+rVV10 relaxation, 2 runs (12 atoms, spin-polarised): 55 s (140 k-points, 5 steps) and 8.7 min (100 k-points, 39 steps) on 16 vCPUs (Intel Xeon).", "r²SCAN+U+rVV10 single point with band energies (24 atoms, 192 k-points, bands at 196 k-points, spin-polarised): 6.5 min on 16 vCPUs (Intel Xeon).", "Together these used 9.7 vCPU-hours."]}}